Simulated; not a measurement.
{"formula": "VSb4O12", "space_group": "P1", "property": "refractive index and optical absorption", "method": {"name": "r²SCAN+U by independent particles, moved to HSE06's gap, without excitons, local fields, phonons or spin–orbit coupling", "program": "dft", "known_error": "We have no test on magnets, and in our tests on 54 other crystals with direct gaps over 1.2 eV, it missed the refractive index measured below the gap by 3% on average."}, "notes": ["In a magnet one shift for all transitions is crude, and those within an ion's own shell, which colour many such crystals, are missing. If p, d or f levels of Sb form a band edge, spin–orbit coupling mixes them, which can brighten a weak or forbidden transition, though not one that parity forbids, and can shrink the spread between polarisations.", "The onsets share the error of HSE06's gap. In our tests on seven magnetic oxides of Ti or V, HSE06's gap was 0.9 to 2.2 eV wider than the measured one.", "The remaining notes are on the crystal's structure and ground state.", "r²SCAN+U can choose the wrong magnetic order, or give one to a crystal that really has none.", "A U can give moments to a compound with one d electron that really has none, as it does the metal SrVO₃, and VO₂, whose ions really pair."], "caution": "The crystal's structure or ground state is in some doubt; see the notes after the results.", "structure": {"cell": {"a": 5, "b": 5.42, "c": 7.556, "alpha": 94.93, "beta": 90.15, "gamma": 91}, "sites": [["V", "1a", -0.0016, 0.0001, 0.0013], ["Sb", "1a", 0.0132, 0.3968, 0.3084], ["Sb", "1a", 0.4985, 0.8635, 0.7654], ["Sb", "1a", 0.5151, 0.8715, 0.3021], ["Sb", "1a", 0.9983, 0.3925, 0.776], ["O", "1a", 0.1556, 0.3839, 0.5473], ["O", "1a", 0.1854, 0.7005, 0.8747], ["O", "1a", 0.1938, 0.0589, 0.2128], ["O", "1a", 0.2852, 0.1556, 0.8647], ["O", "1a", 0.3271, 0.5664, 0.2211], ["O", "1a", 0.3581, 0.8881, 0.536], ["O", "1a", 0.6663, 0.5452, 0.7264], ["O", "1a", 0.6708, 0.8675, 0.0295], ["O", "1a", 0.6985, 0.1901, 0.3491], ["O", "1a", 0.8333, 0.0511, 0.7535], ["O", "1a", 0.8348, 0.7036, 0.3583], ["O", "1a", 0.9076, 0.3363, 0.0389]], "relaxed_in": "r²SCAN+U (U = 1 eV on V)", "starting_structure": "a calculated one from the Materials Project"}, "values": {"refractive_index_at_long_wavelengths": 2.05, "electronic_permittivity": 4.21, "refractive_index_at_589_nm": 2.12, "refractive_index_at_589_nm_by_polarisation": {"at 12° from c": 2.08, "at 45° from b": 2.1, "at 42° from a": 2.18}, "birefringence_at_long_wavelengths": 0.085, "birefringence_at_589_nm": 0.101, "abbe_number": 19, "onset_of_direct_absorption_at_1_per_μm_eV": 2.96, "onset_above_band_gap_eV": 0.13, "onset_of_direct_absorption_at_10_per_μm_eV": 4.13, "direct_absorption_at_589_nm_per_μm": 0, "efficiency_of_an_ideal_solar_cell_0.5_μm_thick_by_direct_absorption_percent": 4.4}, "ground_state": {"method": "r²SCAN+U", "program": "dft", "energy_above_hull_meV_per_atom": 69, "magnetic_order": "ferromagnetic", "kind_of_order_is_decided_in_this_method": false}, "notes_on_the_results": {"notes": ["Every transition is moved up by 1.22 eV, which makes the least direct gap 2.83 eV, as in HSE06. That is also its band gap. The calculated cell is nearly 2 copies of a smaller one, whose bands it folds together, so the least direct gap here may be an indirect gap of that smaller cell.", "The transition across r²SCAN+U's least direct gap, at Γ in this cell's folded zone, is weak: its Kane energy 2|p|²/m is 0.06 eV, as a mean over polarisations. The first transition at that point whose mean Kane energy is 1 eV or more lies 1.18 eV higher.", "Some polarisation reaches 1 per μm at 2.91 eV, and at 3.59 eV all of them do, a spread of 0.68 eV. The first polarisation lies at 25° from b and the last at 38° from c, 90° apart. In between, the strongest absorption falls back to 1.4 per μm, at 3.42 eV.", "Up to 10 eV, the mean ε₂, smoothed by 0.1 eV, has a peak of 3.3 at 7.3 eV.", "Sunlight (AM1.5G) offers 2.9 mA/cm² above the band gap of 2.83 eV, of which a film 500 nm thick on a mirror, with no reflection at its front, absorbs 1.9. With only the radiative loss of a perfect absorber with that gap, a film's efficiency would be 4.4%.", "The remaining notes are on the crystal's structure and ground state.", "The magnetic order is undecided, since the lowest states are too close to rank with confidence."]}, "run_times": {"this_property": ["HSE06 single point (17 atoms, 32 k-points, spin-polarised): 45 s on 16 vCPUs (AMD EPYC).", "r²SCAN+U single point with independent-particle optics (17 atoms, 192 k-points, 125 bands, k·p interpolation between the k-points, spin-polarised): 1.8 min on 16 vCPUs (AMD EPYC).", "r²SCAN+U single point with independent-particle optics (17 atoms, 192 k-points, 1 k-point for the optics, 29 empty bands, spin-polarised): 88 s on 16 vCPUs (AMD EPYC).", "Together these used 64 vCPU-minutes."]}}